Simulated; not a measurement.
{"film": "amorphous InGaZnO₄", "defect": "two H in an oxygen vacancy", "method": "Plane-wave PAW DFT in VASP 6.6.1, with the potentials In_d, Ga_d_GW, Zn, O and H, at 450 eV, in a periodic amorphous cell of about 72 metal atoms, made self-consistent at the one k-point (¼, ¼, ¼). Each run begins with a rough one in PBEsol, which in a charged cell gives a BRMIX warning, as it starts from neutral atoms. Every run is a single point at a structure that r²SCAN relaxed in our DFT code, in a cell that a learned potential had quenched. A defect's structure is a minimum from a search about one site. It needn't be the lowest there, nor its charge the stable one. The cell has one defect for about 100 O, and a uniform background cancels any charge. Its O are matched to the perfect film's by the least movement, which also names any vacant site, and a distance from the defect is from the nearest of that site and its H. r²SCAN and LAK are meta-GGAs, and HSE06 is a screened hybrid. A quadrupole coupling, as NMR sees it, is C_Q = eQV_zz/h, where V_zz is the largest principal value in size of the electric field gradient at the nucleus, with the atoms at rest and no spin. η is that tensor's asymmetry, from 0 to 1, and near 1 the sign of C_Q means little. Q is 2.85783 for ²H, −25.58 for ¹⁷O, 772 for ¹¹⁵In, 107 for ⁷¹Ga and 122 for ⁶⁷Zn, in mb (Pyykkö, Mol. Phys. 116, 1328, 2018), the last good to 8%. The cores are frozen, so their polarisation is left out. The atoms described are any H, any hydroxyl's O, the nearest metal to any H on metal and, where electrons are trapped, the nearby metal or pair of metals whose spheres gain most s electrons in r²SCAN. Beside an H, those must also match the metals that hold the electrons in our DFT code. If that leaves no O or no metal, the most changed one is added, which is that within 4 Å whose 1s level the defect moves most, up or down. In, Ga and Zn count as bonded to O within 2.65, 2.35 and 2.5 Å, and to H within 2.45, 2.2 and 2.25, and H to O within 1.3.", "film's_making": "The film is modelled by 8 cubic, periodic and stoichiometric cells of 168 atoms, with no surface and no hydrogen of their own. A learned potential cooled each from a melt, at 10 K/ps from 1,900 to 700 K, at no pressure. r²SCAN relaxed the cells to zero pressure, though a cube keeps a shear stress of about 1 GPa, and aged them: it put a vacancy (neutral, and +2) or a proton at each O, or a hydride beside each metal atom, relaxed, undid that and relaxed again, and kept any form that was over 0.04 eV lower with no O–O or metal–metal bond. A wider search can still find lower ones. A sputtered or ALD film isn't made so, and its structure may differ.", "known_errors": "Against PySCF's r²SCAN with all electrons in 11 small molecules, the gradients at In, Ga and Zn were on average 10 to 12% too small with the usual potentials, and 2 to 4% with semicore ones, which free the next s and p shells. With either they were about 4% too small at O, and 3% too large at H. In four cells of amorphous InGaZnO₄, semicore potentials raised In's by 10%, Ga's by 9% and Zn's by 4%. No value here is corrected for that. In five defects' cells with the usual potentials, a cutoff of 600 eV or four k-points moved an element's in r²SCAN by under 1% on average. No larger cell was tried, and no second code has repeated a film.", "lab_check": "Against seven measured couplings of Zn, Ga and O in crystalline oxides and hydroxides, r²SCAN's median miss was 20%, which misses our bar of 15%, LAK's 20% and HSE06's 18%. r²SCAN's were 20 to 26% too small at three Ga, 43% at the one Zn, and up to 17% too large at three O. With semicore potentials, which we tried afterwards, its median miss was 18%. We found none at In or H, or in a film.", "series": "Quadrupole couplings: pairs of H in oxygen vacancies in amorphous InGaZnO₄", "cell": {"name": "cell 6, site 119", "atoms_with_no_defect": "In24 Ga24 Zn24 O96", "side_Å": 12.75, "film's_density_g/cm³": 5.84}, "charge": "+2", "hydrogen_is": "one H on metal and a hydroxyl", "metals_about_the_vacant_site_in_the_perfect_film": "In3Zn", "atoms_within_4_Å_of_the_defect_or_described_below,_by_their_numbers_in_this_cell,_xyz_in_Å": "the vacant site: -0.03 0.16 -0.02; H 167: 0.00 0.00 0.00; H 168: -3.13 0.39 1.55; O 126: -2.72 0.08 0.69; O 145: -3.96 0.55 2.89; Zn 52: 0.14 -0.11 1.64; In 3: -0.40 -1.40 -1.59; In 14: -1.78 1.64 -0.27; In 1: 1.73 1.94 -0.21; In 16: -3.64 -1.85 0.54; O 166: -1.71 0.27 -1.96; Ga 37: -5.68 0.27 2.05; O 147: -0.08 2.53 -1.13; O 142: 1.78 1.09 1.68; O 123: -5.27 1.78 0.71; O 91: -1.48 2.64 1.55; Zn 69: -3.98 2.49 3.19; O 106: -0.84 0.21 3.25; O 118: -5.48 -1.02 0.73; O 74: 0.79 -1.94 1.96; O 83: -2.77 -2.34 2.50; O 105: 1.29 -2.44 -1.05; In 8: -3.41 -1.04 4.13; O 102: -1.65 -2.49 -0.09; O 127: 2.14 0.82 -1.97; Ga 38: -1.23 1.99 3.25; Zn 68: 0.28 1.39 -2.77; Ga 25: 2.08 -2.22 0.60; O 87: 3.24 -0.85 0.54; Zn 61: -0.94 -2.88 1.71; Ga 39: -4.83 2.04 -1.08; O 84: 0.30 -0.45 -3.52; O 161: -2.47 2.55 4.47; O 93: -3.20 3.00 -1.13; O 85: -6.21 -0.76 3.55; O 98: -3.89 4.22 2.20", "nuclei": [{"nucleus": "²H of atom 167", "is": "an H on metal", "neighbours_(and_how_many_O_each_metal_has)": "Zn at 1.65 Å (3 O), In at 2.16 Å (5 O), In at 2.43 Å (5 O); nearest O at 2.62 and 2.67 Å", "C_Q_MHz": {"r²SCAN": 0.049, "LAK": 0.05, "HSE06": 0.05}, "η": {"r²SCAN": 0.24, "LAK": 0.26, "HSE06": 0.24}}, {"nucleus": "²H of atom 168", "is": "a hydroxyl's H", "neighbours_(and_how_many_O_each_metal_has)": "nearest O at 0.999 and 1.59 Å; its O has In at 2.05 Å (5 O), In at 2.15 Å (6 O)", "C_Q_MHz": {"r²SCAN": 0.19, "LAK": 0.187, "HSE06": 0.191}, "η": {"r²SCAN": 0.13, "LAK": 0.14, "HSE06": 0.13}}, {"nucleus": "¹⁷O of atom 126", "is": "a hydroxyl's O", "neighbours_(and_how_many_O_each_metal_has)": "In at 2.05 Å (5 O), In at 2.15 Å (6 O); H at 0.999 Å", "from_the_defect_Å": 1.0, "in_the_perfect_film": "Ga at 2.04 Å (5 O), Ga at 2.08 Å (5 O), In at 2.09 Å (6 O), In at 2.20 Å (6 O)", "moved_from_there_Å": 1.31, "in_the_perfect_film_in_r²SCAN": {"C_Q_MHz": 2.67, "η": 0.43}, "C_Q_MHz": {"r²SCAN": 5.69, "LAK": 5.5, "HSE06": 5.92}, "η": {"r²SCAN": 0.39, "LAK": 0.52, "HSE06": 0.36}}, {"nucleus": "⁶⁷Zn of atom 52", "is": "the nearest metal to an H on metal", "neighbours": "O at 1.90, 1.97 and 2.03 Å; H at 1.65 Å; nearest metal Ga at 2.97 Å", "from_the_defect_Å": 1.65, "in_the_perfect_film": "O at 1.90, 1.91, 1.96 and 2.01 Å; nearest metal Ga at 2.93 Å", "moved_from_there_Å": 0.19, "in_the_perfect_film_in_r²SCAN": {"C_Q_MHz": -20.4, "η": 0.72}, "C_Q_MHz": {"r²SCAN": -20.3, "LAK": -20.6, "HSE06": -21.1}, "η": {"r²SCAN": 0.59, "LAK": 0.6, "HSE06": 0.58}}], "other_atoms_within_4_Å": {"columns": "the atom (and its neighbours), its distance from the defect in Å, C_Q in MHz in the perfect film in r²SCAN, the same here in r²SCAN, LAK and HSE06, and η here in r²SCAN", "rows": ["O 145 (InGaZn) 1.59 4.67 4.26 4.03 4.42 0.85", "In 3 (5 O and 1 H, was 6 O) 2.16 180 -198 -197 -209 0.09", "In 14 (5 O and 1 H, was 6 O) 2.30 -182 215 216 225 0.59", "In 1 (5 O, was 6 O) 2.50 168 185 183 193 0.45", "In 16 (6 O) 2.52 -310 -216 -215 -229 0.57", "O 166 (In2GaZn) 2.57 -3.56 3.81 3.58 3.98 0.53", "Ga 37 (5 O) 2.60 13.0 12.5 12.7 12.9 0.55", "O 147 (In3Zn) 2.61 1.86 1.40 1.32 1.52 0.11", "O 142 (InGa2Zn) 2.65 1.11 1.33 1.27 1.36 0.41", "O 123 (InGa2) 2.69 -4.01 -4.91 -4.75 -5.01 0.61", "O 91 (InGaZn) 2.79 3.96 3.80 3.57 3.98 0.89", "Zn 69 (4 O) 2.80 -19.7 22.6 23.1 23.0 0.40", "O 106 (GaZn2) 2.86 2.75 3.44 3.25 3.58 0.18", "O 118 (In2Ga) 2.86 5.87 5.79 5.35 6.07 0.44", "O 74 (GaZn3) 2.87 1.91 1.87 -1.83 -1.93 0.99", "O 83 (In2Zn2) 2.92 -1.83 -2.73 -2.57 -2.85 0.66", "O 105 (In2Ga) 2.95 4.23 4.23 3.82 4.52 0.45", "In 8 (4 O) 2.97 -284 273 268 289 0.81", "O 102 (In2GaZn) 2.99 1.52 3.01 2.88 3.09 0.20", "O 127 (InGaZn2) 2.99 3.50 3.94 3.65 4.11 0.31", "Ga 38 (4 O) 3.01 9.5 8.7 8.7 9.1 0.28", "Zn 68 (5 O) 3.03 18.7 21.3 21.9 21.7 0.53", "Ga 25 (4 O) 3.11 -18.4 -18.6 -18.6 -19.3 0.36", "O 87 (InGa2) 3.39 4.33 4.62 4.36 4.76 0.51", "Zn 61 (4 O) 3.47 -14.9 -12.2 -12.5 -12.7 0.36", "Ga 39 (4 O, was 5 O) 3.53 11.1 -8.7 -8.7 -9.2 0.96", "O 84 (In2Zn2) 3.56 -2.74 -2.48 -2.29 -2.63 0.13", "O 161 (InGaZn) 3.69 5.52 5.59 5.19 5.84 0.80", "O 93 (In2GaZn) 3.74 1.91 1.15 1.11 1.20 0.65", "O 85 (InGaZn) 3.85 4.94 4.23 3.93 4.43 0.57", "O 98 (InZn3) 3.96 -1.27 -1.33 1.28 -1.42 1.00"]}, "run_times": ["r²SCAN ground state, with core levels and field gradients, in VASP, 2 runs (168 to 169 atoms): 497 to 577 s each on 16 vCPUs (Intel Xeon).", "LAK ground state, with core levels and field gradients, in VASP (169 atoms): 1,542 s on 16 vCPUs (Intel Xeon).", "HSE06 ground state, with core levels and field gradients, in VASP (169 atoms): 4,313 s on 16 vCPUs (Intel Xeon)."]}